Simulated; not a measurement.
{"formula": "NbBr4", "space_group": "C2/m", "property": "band gap", "method": {"name": "HSE06, without phonons or spin–orbit coupling, but for the values that name the coupling", "program": "dft", "known_error": "We have no test on such crystals, and in our tests on other compounds of early transition metals HSE06 was usually wider than the measured gap, mostly an edge of absorption, by 0.4 to 1.0 eV."}, "notes": ["HSE06's band edges were sought on its k-mesh, at points where the ground state's bands lie at or near their edges, and where its own levels pointed to a narrower gap. So a place that symmetry doesn't fix is usually taken from those bands, and is only rough.", "Coordinates of k are in the reciprocal axes of the conventional cell."], "values": {"band_gap_eV": 1.76, "gap_type": "indirect", "valence_top_at": "near k = (0.5, 0.17, −0.62)", "conduction_bottom_at": "Γ", "least_direct_gap_eV": 1.8, "least_direct_gap_at": "Γ", "band_gap_with_spin_orbit_eV": 1.75}, "structure": {"cell": {"a": 12.381, "b": 7.158, "c": 8.668, "beta": 131.66}, "sites": [["Nb", "4g", 0, 0.2161, 0], ["Br", "4i", 0.2196, 0, 0.1794], ["Br", "4i", 0.3091, 0, 0.8431], ["Br", "8j", 0.0329, 0.2449, 0.3129]], "relaxed_in": "r²SCAN+rVV10", "starting_structure": "a measured one from the Crystallography Open Database"}, "ground_state": {"method": "r²SCAN+rVV10", "program": "dft", "energy_above_hull_meV_per_atom": 0, "band_gap_eV": 1.05, "magnetic_order": "none"}, "notes_on_the_results": {"notes": ["The gap with spin–orbit coupling is HSE06's, less the 0.01 eV that the coupling takes from the gap in r²SCAN on this structure."]}, "run_times": {"this_property": ["HSE06 single point with band energies (10 atoms, 63 k-points, bands at 6 k-points): 25 s on 16 vCPUs (AMD EPYC).", "r²SCAN single point, 2 runs (10 atoms): 5 s (32 k-points) and 11 s (135 k-points) on 4 vCPUs (AMD EPYC).", "r²SCAN single point with band energies (10 atoms, 32 k-points, bands at 76 k-points): 6 s on 16 vCPUs (AMD EPYC).", "r²SCAN single point with band energies (10 atoms, 32 k-points, bands at 27 k-points): 9 s on 4 vCPUs (AMD EPYC).", "r²SCAN+SOC single point with band energies (10 atoms, 32 k-points, with a search for the band edges over many further k-points): 10 s on 16 vCPUs (AMD EPYC).", "Together these used 13 vCPU-minutes.", "Of these, the runs added for a study of the band edges with spin–orbit coupling (methods run: r²SCAN, r²SCAN+SOC) used 5.9 vCPU-minutes.", "A calculation may also rest on runs that weren't added for it."]}}